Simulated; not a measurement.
{"formula": "FeNi2Rh9", "space_group": "P4/mmm", "property": "orbital make-up of the electronic states", "method": {"name": "r²SCAN, with Löwdin's projections of the states", "program": "our DFT code", "known_error": "In our tests on 61 crystals, our DFT code and VASP agreed within 0.05 eV on a centre and 1 point on a share nine times in ten, but another choice of orbitals often changes a share by 10 to 60% of itself, and typically moves a centre by 0.1 eV, or by 0.3 for an early metal's d and 0.7 for a metal's p."}, "notes": ["Our DFT code projects the states on free atoms' orbitals, made orthogonal by Löwdin's method, and our own script averages over energy, so counts and shares are approximate.", "A shell's centre is the mean energy of the middle 80% of its filled states, over all its element's atoms, and its marks are the means around their 10% and 90% points. Its count includes its share of the bonds, so a formally empty shell has one too.", "Energies are from the Fermi level, and states are counted down to −12 eV. A shell may have gaps between its marks, so its centre is a mean and needn't be a level. Weight in a distant band can pull a mark far out, and the centre too.", "Densities of states are of both spins, and are converged to about 5%, except beside narrow peaks and in dips. Those at the Fermi level are averaged over about 0.1 eV, so beside a steep edge they take in its tail.", "The rest of the states lies in shells that aren't named, such as most elements' outer s, or in no orbital, as between the atoms. Most metals' empty p shells aren't projected on, so their neighbours' counts and shares take in part of that weight.", "The remaining notes are on the crystal's structure and ground state.", "r²SCAN puts the magnetic metals Cr, Fe and Co too low in energy beside many of their compounds, so one that has been made can seem unstable, most of all where that element is among its competing phases.", "r²SCAN can give a metal moments that are too large, or that the real one lacks, and can choose the wrong order."], "structure": {"cell": {"a": 3.758, "c": 11.264}, "sites": [["Fe", "1a", 0, 0, 0], ["Ni", "2g", 0, 0, 0.3361], ["Rh", "1c", 0.5, 0.5, 0], ["Rh", "2e", 0, 0.5, 0.5], ["Rh", "2h", 0.5, 0.5, 0.3336], ["Rh", "4i", 0, 0.5, 0.1685]], "relaxed_in": "r²SCAN", "starting_structure": "a calculated one from the Alexandria database"}, "values": {"filled_shells": {"Fe 3d": {"electrons_per_atom": 6.4, "centre_eV": -3.46, "lower_mark_eV": -5.4, "upper_mark_eV": -0.9}, "Ni 3d": {"electrons_per_atom": 8.7, "centre_eV": -2.18, "lower_mark_eV": -4.3, "upper_mark_eV": -0.6}, "Rh 4d": {"electrons_per_atom": 8.2, "centre_eV": -2.94, "lower_mark_eV": -5.3, "upper_mark_eV": -0.6}}, "states_at_the_fermi_level_per_eV_per_atom": 0.94, "mean_states_per_eV_per_atom_in_ranges_from_the_fermi_level": {"−1.5 to 0 eV": 1.52, "−0.3 to 0 eV": 1.06, "0 to 0.3 eV": 0.87, "0 to 1.5 eV": 0.92}, "shares_at_the_fermi_level_percent": {"Rh 4d": 74, "Ni 3d": 16, "Fe 3d": 3, "the rest": 7}, "states_at_the_fermi_level_per_eV_per_atom_of_its_element": {"Fe 3d": 0.36, "Ni 3d": 0.88, "Rh 4d": 0.92}}, "ground_state": {"method": "r²SCAN", "program": "our DFT code", "energy_above_hull_meV_per_atom": 29, "magnetic_order": "ferromagnetic"}, "notes_on_the_results": {"notes": ["Within 1.5 eV of the Fermi level the density of states, per eV and atom and averaged over about 0.1 eV, is highest (2.08) at −0.70 eV. Within 1.5 eV of the Fermi level it is lowest (0.72) at +1.30 eV."]}, "run_times": {"this_property": ["Our DFT code, r²SCAN single point with density of states (12 atoms, 400 k-points, 1,944-point k-mesh for the density of states, spin-polarised): 94 s on 16 vCPUs (Intel Xeon)."]}}